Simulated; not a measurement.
{"formula": "TaNiTe2", "space_group": "P2_1/c", "property": "plasma frequency and Fermi velocity", "method": {"name": "r²SCAN+rVV10", "program": "The DFT code and BoltzTraP2 26.3.1", "known_error": "In our tests on 28 metals, its plasma frequencies missed the measured ones by 13% in the median and were mostly too high, most of all in the magnets Fe and FeSn, at 1.7 and 2.6 times the measured."}, "notes": ["BoltzTraP2 interpolated the bands from 1260 irreducible k-points. The sums over the Fermi surface are at 300 K, without spin–orbit coupling. The plasma frequency is Drude's, unscreened. All electrons are taken to have one mean free path λ, which isn't calculated. Correlations that make electrons heavier are left out."], "structure": {"cell": {"a": 8.325, "b": 6.244, "c": 7.884, "beta": 117.76}, "sites": [["Ni", "4e", 0.1163, 0.1436, 0.0578], ["Ta", "4e", 0.0078, 0.5076, 0.8001], ["Te", "4e", 0.222, 0.75, 0.1216], ["Te", "4e", 0.3151, 0.2491, 0.9062]], "relaxed_in": "r²SCAN+rVV10", "starting_structure": "a calculated one from the Open Quantum Materials Database"}, "values": {"plasma_frequency_eV": 1.95, "rms_fermi_velocity_1e5_m_per_s": 2.94, "resistivity_times_mean_free_path_1e-16_ohm_m2": 40.6, "lowest_plasma_frequency_eV": 1.27, "highest_plasma_frequency_eV": 2.83, "resistivity_times_mean_free_path_along_best_axis_1e-16_ohm_m2": 20.4, "resistivity_times_mean_free_path_along_worst_axis_1e-16_ohm_m2": 84.4}, "ground_state": {"method": "r²SCAN+rVV10", "program": "dft", "energy_above_hull_meV_per_atom": 0, "magnetic_order": "none"}, "notes_on_the_results": {"notes": ["The plasma frequency is 2.83 eV along b, 1.33 at 7° from the normal to the ab plane and 1.27 at 7° from a, with a root mean square of 1.95. On their own k-mesh, these sums have 0.38 states per eV and atom at the Fermi level.", "The resistivity times λ is 20.4 × 10⁻¹⁶ Ω m² along b, 76.9 along [101] and 84.4 at 3° from [10−1], with a harmonic mean of 40.6."]}, "run_times": {"this_property": ["r²SCAN+rVV10 single point with band energies, 8 runs (16 atoms, 150 k-points): from 27 s (bands at 65 k-points) to 2.2 min (bands at 630 k-points) on 16 vCPUs (Intel Xeon), summing to 10 min.", "BoltzTraP2, band interpolation and Boltzmann transport, 4 runs (16 atoms): from 2 s (5 bands, 65 irreducible k-points) to 6 s (6 bands, 1,260 irreducible k-points) on 4 vCPUs (AMD EPYC), summing to 13 s.", "Together these used 2.7 vCPU-hours."]}}